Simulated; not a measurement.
{"formula": "Ca3B2N4", "space_group": "Pnnm", "property": "doping limits", "method": {"name": "r²SCAN supercells of the charged native defects, at one k-point, corrected for their size, and set against HSE06's band edges", "program": "VASP 6.6.1, with our DFT code for the band edges and the permittivity, and pydefect 0.10.1 for the correction", "known_error": "Where two crystals' limits differed by 0.75 eV or more, the one with the lower value had reached the higher measured carrier density in 26 of 26 p-type pairs, mostly against three oxides, and 36 of 47 n-type ones, and in wide gaps the limits can be too hopeful by 0.7 eV or more."}, "notes": ["A limit is the Fermi level at which the first of these native defects costs nothing, and says nothing of whether a dopant dissolves or is shallow.", "The remaining notes are on the crystal's structure and ground state.", "The gap in r²SCAN is typically 20 to 30% too narrow, by our tests."], "caution": "Some of these results are doubtful; see the notes after them.", "structure": {"cell": {"a": 7.354, "b": 10.429, "c": 10.191}, "sites": [["Ca", "2a", 0, 0, 0], ["Ca", "2b", 0, 0, 0.5], ["Ca", "2c", 0, 0.5, 0], ["Ca", "4g", 0.2471, 0.2416, 0], ["Ca", "8h", 0.0096, 0.7394, 0.2536], ["B", "4g", 0.259, 0.7399, 0], ["B", "8h", 0.238, 0.0043, 0.2553], ["N", "4g", 0.0773, 0.7457, 0], ["N", "4g", 0.4392, 0.728, 0], ["N", "8h", 0.2067, 0.1031, 0.1762], ["N", "8h", 0.2337, 0.4082, 0.1602]], "relaxed_in": "r²SCAN", "starting_structure": "a calculated one from the Alexandria database"}, "values": {"host_band_gap_eV": 3.57, "p_type_limit_above_valence_band_eV": null, "n_type_limit_below_conduction_band_eV": -0.28, "growth_for_these_limits": "the best for each doping", "are_only_lower_bounds": true}, "ground_state": {"method": "r²SCAN", "program": "our DFT code", "energy_above_hull_meV_per_atom": 0, "magnetic_order": "none"}, "notes_on_the_results": {"notes": ["The limits are from vacancies of Ca, B and N; the vacancy of a whole BN₂ ion; interstitial Ca, B and N; the antisites N on Ca, N on B, Ca on N and B on N. Of the sites of Ca and N, only three each were calculated. Net charges are in brackets, with any spin. With its electrons paired, each is taken at its usual charges, or, if it has none, at growing charges of both signs, up to one that is too great for it, and beyond 4 only as far as its ions' full charges lead. Unpaired electrons are tried where one of those states has a level for them. A listed state needn't be the defect's stable one anywhere in the gap, and at a high charge may include carriers that the host traps beside it. No molecular ion was calculated as an interstitial. The supercell has 108 atoms, and its images lie 12.6 Å apart. There, at one mean-value k-point, away from Γ, VASP relaxed 109 defect structures with PBEsol, and then, with r²SCAN, each defect's best at each charge that it held. A relaxation stops, often at its first step in the second functional, once it is predicted to gain under 4 meV more in the first or 8 meV in the second, and that gain is counted. One that runs out of steps may have up to 50 meV left. The size correction (after Kumagai and Oba) uses a static permittivity of 13.5 to 14.4 by axis.", "Aligned by the mean electrostatic potential, HSE06's valence-band top lies 0.49 eV below r²SCAN's, and its conduction-band bottom 0.17 eV above r²SCAN's, whose gap is 2.90 eV with the supercell's settings. The chemical potentials are bounded by the crystal's competing phases, calculated in our DFT code with r²SCAN at 0 K, and by N₂ at 1000 K and 1 bar, with free energies from CODATA and the NIST-JANAF tables. Any lower form of its own formula is ignored.", "p-type limit: not settled, since a calculation gave no energy for interstitial B (3+), which might pin first. The structures that did settle put it at 2.32 eV or more, counted from the valence-band top into the gap. With the Fermi level at that value, interstitial Ca (2+) costs nothing. This is with chemical potentials, counted from the elements at 0 K, of −1.55 eV for Ca, −1.73 eV for B and −1.03 eV for N, in equilibrium with N₂ gas at 1000 K and 1 bar and solid BN from the Materials Project.", "In that growth, with the Fermi level at the valence-band top, the formation energies, in the order in which the donors would pin it, are −4.65 eV for interstitial Ca (2+), −4.36 eV for Ca on N (3+), −2.78 eV for the BN₂ vacancy (3+), −1.59 eV for Ca on N (2+, spin 1/2), −1.58 eV for the BN₂ vacancy (2+, spin 1/2), −0.04 eV for N on B (2+), 0.01 eV for the N vacancy (+), 2.13 eV for interstitial N (3+), 2.61 eV for interstitial N (2+, spin 1/2), 1.74 eV for Ca on N (+, spin 1), 3.17 eV for interstitial N (+) and 6.16 eV for N on Ca (+). Interstitial Ca (2+) has 6 N at 2.56 to 2.65 Å.", "n-type limit: −0.28 eV, counted from the conduction-band bottom into the gap, and so inside the band. Only with the Fermi level there would the Ca vacancy (2−) cost nothing. In a gap this wide, the error in that edge leaves it open whether n-type doping is hindered. This is in the growth that favours n-type doping most, with chemical potentials, counted from the elements at 0 K, of 0.00 eV for Ca, −0.57 eV for B and −2.77 eV for N, in equilibrium with elemental Ca and solid Ca₃BN₃ from the Materials Project.", "In that growth, with the Fermi level at the conduction-band bottom, the formation energies, in the order in which the acceptors would pin it, are 0.56 eV for the Ca vacancy (2−), 1.00 eV for interstitial N (3−), 1.27 eV for B on N (2−), 2.48 eV for the B vacancy (3−), 2.81 eV for the N vacancy (3−), 2.18 eV for the N vacancy (2−, spin 1/2), 2.39 eV for interstitial N (2−, spin 1/2), 6.87 eV for N on Ca (5−), 4.87 eV for N on Ca (3−), 1.64 eV for the N vacancy (−), 3.36 eV for the B vacancy (2−, spin 1/2), 1.96 eV for Ca on N (−), 1.98 eV for B on N (−, spin 1/2), 6.35 eV for N on Ca (2−, spin 1/2), 3.71 eV for interstitial N (−) and 8.33 eV for N on Ca (−). Where a defect costs more at a greater charge, by these energies it never takes that charge with the Fermi level in the gap. For Ca on N (3−) there is only a rough estimate from PBEsol, by which it would pin the Fermi level later. Around the Ca vacancy (2−), its 6 nearest N (at first 2.59 to 2.71 Å away) move about 0.35 Å outwards, its 2 nearest Ca (at first 3.11 Å away) move about 0.2 Å inwards, and its 4 nearest B (at first 3.14 Å away) move about 0.1 Å outwards.", "HSE06 often falls short in a gap this wide. DD-RSH-CAM, a hybrid whose exact exchange follows the crystal's screening in r²SCAN, puts the band edges 4.5 eV apart, by our DFT code and without spin–orbit coupling. With its edges in place of HSE06's, the same defects would give an n-type limit of 0.03 eV. In our tests on four oxides and nitrides, published n-type limits lay within about 0.2 eV of DD-RSH-CAM's, and three p-type ones between the two hybrids'.", "The N vacancy (3+), the N vacancy (2+), N on Ca (3+), N on Ca (2+), Ca on N (5+) and Ca on N (4+) are left out, since each doesn't hold that charge here, and takes electrons from the valence band or from distant atoms. N on B (+) and N on Ca (4−) are left out, since each gave no energy, so a limit may in truth lie deeper in the gap. Whether a defect holds a charge was tested only in PBEsol or r²SCAN, so a state that is left out might be held with the Fermi level between r²SCAN's band edge and HSE06's. One of the runs for each of interstitial N (+), interstitial N (3+), N on Ca (+), N on Ca (3+), Ca on N (+, spin 1), Ca on N (3+), interstitial N (−), interstitial N (3−), N on Ca (−), N on Ca (3−), N on Ca (5−), N on Ca (2−, spin 1/2) and Ca on N (−) gave no usable energy, so a cheaper form may have been missed.", "Another form of this crystal is 3 meV per atom lower, so this one may be unstable to a distortion that this supercell can't hold."]}, "run_times": {"this_property": ["Our DFT code, r²SCAN single point (54 atoms, 3×3×3 k-mesh): 15 s on 16 vCPUs (AMD EPYC).", "Our DFT code, HSE06 single point (54 atoms, 3×3×3 k-mesh): 4.8 min on 32 vCPUs (AMD EPYC).", "Our DFT code, r²SCAN single point with band energies (54 atoms, 36 k-points, bands at 4 k-points): 28 s on 16 vCPUs (AMD EPYC).", "Our DFT code, r²SCAN DFPT Γ-point phonons, permittivity and Born charges with their ground state (54 atoms, 24 k-points, further k-points of its own for the field's response): 4.8 min on 16 vCPUs (AMD EPYC).", "pydefect, finite-size charge corrections, 115 runs: 1 to 4 s each on 4 vCPUs, summing to 4.3 min.", "Our DFT code, r²SCAN DFPT permittivity and Born charges with their ground state (54 atoms, 24 k-points, further k-points of its own for the field's response): 72 s on 16 vCPUs (Intel Xeon).", "Our DFT code, RPA@r²SCAN dielectric matrix at one q-point with its ground state (54 atoms, 2 k-points, 3,260 empty bands, 100 eV screening cutoff): 7.8 min on 16 vCPUs (Intel Xeon).", "Our DFT code, DD-RSH-CAM single point (54 atoms, 3×3×3 k-mesh): 14 min on 32 vCPUs (Intel Xeon).", "Its runs, timed or not, include those on the perfect crystal, and any on an element, but not those behind its hull of competing phases."]}}